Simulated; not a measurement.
{"formula": "Nb2GaB", "space_group": "P6_3/mmc", "property": "electric field gradients and quadrupole couplings", "method": {"name": "r²SCAN", "program": "dft", "known_error": "In our tests on 74 crystals, 83 quadrupole couplings of various elements lay typically 10% from the measured ones, and within 25% four times in five, though small ones can be far off."}, "notes": ["The gradients are for atoms at rest. Vzz is the tensor's principal value of largest size. A coupling is the size of eQVzz/h, for the isotope's tabulated quadrupole moment Q (Stone, IAEA, INDC(NDS)-0833, 2021)."], "caution": "Some of these results are doubtful; see the notes after them.", "structure": {"cell": {"a": 3.207, "c": 13.588}, "sites": [["Nb", "4f", "1/3", "2/3", 0.5926], ["Ga", "2c", "1/3", "2/3", 0.25], ["B", "2a", 0, 0, 0]], "relaxed_in": "r²SCAN", "starting_structure": "a calculated one from the Open Quantum Materials Database"}, "values": {"sites": {"Nb": {"Vzz_1e21_V_per_m2": 3.62, "asymmetry": 0.0, "isotope": "93Nb", "quadrupole_coupling_size_MHz": 28.0, "highest_NQR_line_MHz": 4.67}, "Ga": {"Vzz_1e21_V_per_m2": -13.6, "asymmetry": 0.0, "Vzz_axis": "along c", "isotope": "69Ga", "quadrupole_coupling_size_MHz": 56.4, "highest_NQR_line_MHz": 28.2}, "B": {"Vzz_1e21_V_per_m2": 0.01}}}, "ground_state": {"method": "r²SCAN", "program": "dft", "energy_above_hull_meV_per_atom": 110, "magnetic_order": "none"}, "notes_on_the_results": {"notes": ["By Löwdin's projections, Ga's p orbital along the axis of Vzz holds 0.94 electrons, and the two across it 0.63 each on average. These counts move charge from anions to cations, so they compare only between sites with like neighbours, and to about 0.03 electron. In our tests such counts followed large changes of a gradient, but not always those of about 10%.", "At Nb and B, a coarser mesh of k-points may change the gradient by up to a quarter, or by 0.04 × 10²¹ V/m² where it is small.", "At B the asymmetry comes out as 0.00, and 11B's coupling and highest NQR line as 0.012 and 0.006 MHz. Only Vzz is given as a value, and it shows only that the gradient is near zero, since in a metal so small a one may be mostly the k-mesh's noise."]}, "run_times": {"this_property": ["r²SCAN single point with electric field gradients (8 atoms, 3,750 k-points): 5 s on 16 vCPUs (AMD EPYC).", "r²SCAN single point with electric field gradients (8 atoms, 2,000 k-points): 10 s on 4 vCPUs (AMD EPYC).", "r²SCAN single point (8 atoms, 900 k-points): 10 s on 4 vCPUs (AMD EPYC).", "Together these used 2.7 vCPU-minutes."]}}